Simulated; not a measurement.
{"series": "Ions by the loss of O from TiOIₙ, in the gas", "what_changes": "the number of I ligands, n", "about": "These values are gathered from the members' own records, and the series may have further members that aren't given here. A pair of members is compared in the methods that have both. The methods disagree on it if two put it in opposite orders, each by more than any stated margin, and it's otherwise too close to tell if one is within that margin. Signs are counted likewise. A percentage is null where the mean size is within the margin. Agreement between methods doesn't show that they're right.", "quantities": [{"quantity": "the threshold at 0 K of dissociative attachment, with the electron on what is lost, in eV", "methods_and_checks": ["A threshold is the least energy that an electron has to bring for the parts at rest, with no barrier or resonance calculated, and a negative one means that the step gives out energy. Single points in PySCF, in a triple-zeta basis with diffuse functions (quadruple zeta for CCSD(T)), on ωB97X-D3(BJ) structures, with a shared spin–orbit shift and, unless the value is vertical, zero-point energy. A member may never have been made. Each ion has the lowest form that any start reached. Other isomers weren't searched for, and may lie lower. Thresholds of attachment aren't checked against measurements."], "members": [{"member": "e⁻ + TiO → Ti + O⁻", "note": "The methods disagree on the spin of Ti: the quintet is lower in r²SCAN-D4, by up to 0.37 eV. The relaxed Ti is taken as the triplet in every method. ωB97M-V is 0.39 eV from CCSD(T) for this value, so the main value is unsure. Its own record has more doubts.", "ωB97M-V": 5.03, "PBE0-D3(BJ)": 5.55, "r²SCAN-D4": 6.17, "B2GP-PLYP-D3(BJ)": 5.48, "CCSD(T)": 5.43}, {"member": "e⁻ + TiOI → TiI + O⁻", "note": "ωB97M-V is 0.46 eV from CCSD(T) for this value, so the main value is unsure. CCSD(T) is unsure, since its triples move it by 0.65 eV for this value.", "ωB97M-V": 5.48, "PBE0-D3(BJ)": 5.45, "r²SCAN-D4": 5.63, "B2GP-PLYP-D3(BJ)": 5.89, "CCSD(T)": 5.94}, {"member": "e⁻ + TiOI2 → TiI2 + O⁻", "note": "ωB97M-V is 0.72 eV from CCSD(T) for this value, so the main value is unsure. CCSD(T) is unsure, since its triples move it by 1.02 eV for this value.", "ωB97M-V": 4.68, "PBE0-D3(BJ)": 4.86, "r²SCAN-D4": 5.3, "B2GP-PLYP-D3(BJ)": 5.48, "CCSD(T)": 5.4}], "agreement": {"margin": 0.05, "all methods": {"on_each_member's_sign": {"agree": 3, "disagree": 0}, "on_each_pair's_order": {"agree": 1, "disagree": 1, "too_close_to_tell": 1}}, "PBE0-D3(BJ) against ωB97M-V": {"on_each_member's_sign": {"agree": 3, "disagree": 0}, "on_each_pair's_order": {"agree": 2, "disagree": 1}, "mean_difference": 0.223, "mean_absolute_difference_as_percent_of_the_mean_size": 4.8, "mean_absolute_difference_in_changes_between_members_as_percent_of_their_mean_size": 68.7}, "r²SCAN-D4 against ωB97M-V": {"on_each_member's_sign": {"agree": 3, "disagree": 0}, "on_each_pair's_order": {"agree": 2, "disagree": 1}, "mean_difference": 0.637, "mean_absolute_difference_as_percent_of_the_mean_size": 12.6, "mean_absolute_difference_in_changes_between_members_as_percent_of_their_mean_size": 123.7}, "B2GP-PLYP-D3(BJ) against ωB97M-V": {"on_each_member's_sign": {"agree": 3, "disagree": 0}, "on_each_pair's_order": {"agree": 2, "disagree": 0, "too_close_to_tell": 1}, "mean_difference": 0.553, "mean_absolute_difference_as_percent_of_the_mean_size": 10.9, "mean_absolute_difference_in_changes_between_members_as_percent_of_their_mean_size": 48.8}, "CCSD(T) against ωB97M-V": {"on_each_member's_sign": {"agree": 3, "disagree": 0}, "on_each_pair's_order": {"agree": 2, "disagree": 0, "too_close_to_tell": 1}, "mean_difference": 0.527, "mean_absolute_difference_as_percent_of_the_mean_size": 10.4, "mean_absolute_difference_in_changes_between_members_as_percent_of_their_mean_size": 40.0}}}, {"quantity": "the threshold at 0 K of dissociative ionisation, in eV", "methods_and_checks": ["A threshold is the least energy that an electron has to bring for the parts at rest, with no barrier or resonance calculated, and a negative one means that the step gives out energy. Single points in PySCF, in a triple-zeta basis with diffuse functions (quadruple zeta for CCSD(T)), on ωB97X-D3(BJ) structures, with a shared spin–orbit shift and, unless the value is vertical, zero-point energy. A member may never have been made. Each ion has the lowest form that any start reached. Other isomers weren't searched for, and may lie lower. The check that follows covers only the members that are marked as within it. On 16 measured thresholds of dissociative ionisation (of halomethanes, three hydrides and three carbonyls), ωB97M-V is off by a mean of 0.25 eV (2.1%), which passes the limit of 3% that was set beforehand, as do its trends."], "members": [{"member": "e⁻ + TiO → Ti⁺ + O + 2 e⁻", "note": "ωB97M-V is 0.80 eV from CCSD(T) for this value, so the main value is unsure. CCSD(T) is unsure, since its triples move it by 0.90 eV for this value.", "ωB97M-V": 13.1, "PBE0-D3(BJ)": 13.34, "r²SCAN-D4": 13.77, "B2GP-PLYP-D3(BJ)": 13.67, "CCSD(T)": 13.9}, {"member": "e⁻ + TiOI → TiI⁺ + O + 2 e⁻", "note": "CCSD(T) is unsure, since its triples move it by 0.76 eV for this value.", "ωB97M-V": 13.78, "PBE0-D3(BJ)": 13.68, "r²SCAN-D4": 14.02, "B2GP-PLYP-D3(BJ)": 14.01, "CCSD(T)": 14.09}, {"member": "e⁻ + TiOI2 → TiI2⁺ + O + 2 e⁻", "note": "ωB97M-V is 0.38 eV from CCSD(T) for this value, so the main value is unsure. CCSD(T) is unsure, since its triples move it by 0.67 eV for this value.", "ωB97M-V": 14.19, "PBE0-D3(BJ)": 14.06, "r²SCAN-D4": 14.42, "B2GP-PLYP-D3(BJ)": 14.59, "CCSD(T)": 14.58}], "agreement": {"margin": 0.05, "all methods": {"on_each_member's_sign": {"agree": 3, "disagree": 0}, "on_each_pair's_order": {"agree": 3, "disagree": 0}}, "PBE0-D3(BJ) against ωB97M-V": {"on_each_member's_sign": {"agree": 3, "disagree": 0}, "on_each_pair's_order": {"agree": 3, "disagree": 0}, "mean_difference": 0.00333, "mean_absolute_difference_as_percent_of_the_mean_size": 1.1, "mean_absolute_difference_in_changes_between_members_as_percent_of_their_mean_size": 33.9}, "r²SCAN-D4 against ωB97M-V": {"on_each_member's_sign": {"agree": 3, "disagree": 0}, "on_each_pair's_order": {"agree": 3, "disagree": 0}, "mean_difference": 0.38, "mean_absolute_difference_as_percent_of_the_mean_size": 2.8, "mean_absolute_difference_in_changes_between_members_as_percent_of_their_mean_size": 40.4}, "B2GP-PLYP-D3(BJ) against ωB97M-V": {"on_each_member's_sign": {"agree": 3, "disagree": 0}, "on_each_pair's_order": {"agree": 3, "disagree": 0}, "mean_difference": 0.4, "mean_absolute_difference_as_percent_of_the_mean_size": 2.9, "mean_absolute_difference_in_changes_between_members_as_percent_of_their_mean_size": 31.2}, "CCSD(T) against ωB97M-V": {"on_each_member's_sign": {"agree": 3, "disagree": 0}, "on_each_pair's_order": {"agree": 3, "disagree": 0}, "mean_difference": 0.5, "mean_absolute_difference_as_percent_of_the_mean_size": 3.7, "mean_absolute_difference_in_changes_between_members_as_percent_of_their_mean_size": 45.0}}}, {"quantity": "the threshold at 0 K of dissociative attachment, with the electron on what remains, in eV", "methods_and_checks": ["A threshold is the least energy that an electron has to bring for the parts at rest, with no barrier or resonance calculated, and a negative one means that the step gives out energy. Single points in PySCF, in a triple-zeta basis with diffuse functions (quadruple zeta for CCSD(T)), on ωB97X-D3(BJ) structures, with a shared spin–orbit shift and, unless the value is vertical, zero-point energy. A member may never have been made. Each ion has the lowest form that any start reached. Other isomers weren't searched for, and may lie lower. Thresholds of attachment aren't checked against measurements."], "members": [{"member": "e⁻ + TiO → Ti⁻ + O", "note": "ωB97M-V is 0.47 eV from CCSD(T) for this value, so the main value is unsure. CCSD(T) is unsure, since its triples move it by 0.63 eV for this value.", "ωB97M-V": 6.45, "PBE0-D3(BJ)": 6.53, "r²SCAN-D4": 6.83, "B2GP-PLYP-D3(BJ)": 6.97, "CCSD(T)": 6.92}, {"member": "e⁻ + TiOI → TiI⁻ + O", "note": "CCSD(T) is unsure, since its triples move it by 0.72 eV for this value.", "ωB97M-V": 5.64, "PBE0-D3(BJ)": 5.71, "r²SCAN-D4": 6.11, "B2GP-PLYP-D3(BJ)": 5.98, "CCSD(T)": 5.88}, {"member": "e⁻ + TiOI2 → TiI2⁻ + O", "note": "ωB97M-V is 0.79 eV from CCSD(T) for this value, so the main value is unsure. CCSD(T) is unsure, since its triples move it by 1.20 eV for this value. Its own record has more doubts.", "ωB97M-V": 4.47, "PBE0-D3(BJ)": 4.52, "r²SCAN-D4": 5.02, "B2GP-PLYP-D3(BJ)": 5.29, "CCSD(T)": 5.26}], "agreement": {"margin": 0.05, "all methods": {"on_each_member's_sign": {"agree": 3, "disagree": 0}, "on_each_pair's_order": {"agree": 3, "disagree": 0}}, "PBE0-D3(BJ) against ωB97M-V": {"on_each_member's_sign": {"agree": 3, "disagree": 0}, "on_each_pair's_order": {"agree": 3, "disagree": 0}, "mean_difference": 0.0667, "mean_absolute_difference_as_percent_of_the_mean_size": 1.2, "mean_absolute_difference_in_changes_between_members_as_percent_of_their_mean_size": 1.5}, "r²SCAN-D4 against ωB97M-V": {"on_each_member's_sign": {"agree": 3, "disagree": 0}, "on_each_pair's_order": {"agree": 3, "disagree": 0}, "mean_difference": 0.467, "mean_absolute_difference_as_percent_of_the_mean_size": 8.5, "mean_absolute_difference_in_changes_between_members_as_percent_of_their_mean_size": 8.6}, "B2GP-PLYP-D3(BJ) against ωB97M-V": {"on_each_member's_sign": {"agree": 3, "disagree": 0}, "on_each_pair's_order": {"agree": 3, "disagree": 0}, "mean_difference": 0.56, "mean_absolute_difference_as_percent_of_the_mean_size": 10.1, "mean_absolute_difference_in_changes_between_members_as_percent_of_their_mean_size": 24.2}, "CCSD(T) against ωB97M-V": {"on_each_member's_sign": {"agree": 3, "disagree": 0}, "on_each_pair's_order": {"agree": 3, "disagree": 0}, "mean_difference": 0.5, "mean_absolute_difference_as_percent_of_the_mean_size": 9.1, "mean_absolute_difference_in_changes_between_members_as_percent_of_their_mean_size": 27.8}}}]}